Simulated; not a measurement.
{"step": "BH3* → BH2* + H*", "covered_by": "Cl*, 4 in the cell, or 4.0 a nm²", "face": "Rh(111)", "about": "Part of a network of reactions for the thermal atomic layer deposition of Rh on itself. The slab was cut from the crystal at rev-vdW-DF2's lattice (a = 3.811 Å), and is 6.6 Å thick, with its lowest 50% of atoms held. In rev-vdW-DF2's tests of this slab with Cl, CO and an adatom, a finer k-mesh than the energies' moved an energy of adsorption by up to 0.01 eV (0.6%), a wider cell (where the site was the same) by 0.04 eV (2.1%), and more held layers by 0.06 eV (3.0%), where the percentages are of those energies' mean size. The clean slab has no moment in rev-vdW-DF2, but r²SCAN+rVV10 has a magnetic state that is 3 meV an atom lower, which isn't used.", "method": "Plane-wave PAW DFT in our DFT code. rev-vdW-DF2 made the structures and vibrations, from starts that learned potentials proposed, and r²SCAN+rVV10, optB88-vdW and RPBE are single points on those structures. optB88-vdW is close kin to rev-vdW-DF2, so their agreement shows little. RPBE has no dispersion, so it binds large fragments too weakly, to the slab and to each other. A star marks what is adsorbed. Energies are electronic, with no zero-point energy unless they say so. PET-MAD ran with D3 dispersion. The slab is Rh64, with its lowest 32 atoms held, in a cell of 1.01 nm² by 22.5 Å, with a dipole correction. Its k-mesh is 2×2 shifted for structures and 3×3 shifted for energies, which are extrapolated from a Gaussian smearing of 0.2 eV. Each energy had a search for lower electronic states. rev-vdW-DF2's also tested for a magnet, and the other methods have spin only where it found one. In a bond or a structure the slab's atoms are marked (s) and the layer's (l), and z is from the slab's highest atom under the layer alone. Atoms count as bonded within 1.22 times the sum of their covalent radii plus 0.1 Å, and hollows of different stacking aren't told apart. Wavenumbers are with the slab held still, so by the reduced mass the stretch of a bond to one of its atoms is too low, by up to about half where that atom is much the lighter. The layer is held still too, so the stretch of a heavy atom's bond to one of its light atoms can be several times too low. The layer's copies are spectators, and whatever the equation names is added to them. Every structure has that same count, which stay whole on the slab but are arranged anew, and its energy is taken against the layer alone, as its own search arranged it, which needn't be the lowest way. What is added can squeeze the spectators into the rest of a small cell, which can cost more than on a wide face at this coverage. Only a metal atom that is added, bare or in a complex, may bond to spectators, and not if one of its ligands is their like. Any other bond to one counts as another species, and so as another step. Whether such a layer would form, or last at a process's temperature, isn't tested here. Each reactant and product is at its lowest found, in a cell of its own with the whole layer.", "the_layer_alone_in_rev-vdW-DF2": {"copies_by_their_bonds": {"Cl to 3 Rh": 4}}, "search": "The learned potential PET-MAD began 18 scans and 40 guesses with the bonds half made, tried tops in 64 further arrangements of the spectators, and refined the lowest. DFT tried 3 of its lowest paths, and a lower one may exist. Moves between sites, of the spectators too, are taken to be faster than the step.", "known_errors": ["Against 15 barriers of small molecules on Ru, Rh, Ir and NiAl, derived from measurements (three are those of functionals that match molecular beams, one of them RPBE), the mean absolute error was 0.41 eV (46% of the mean size) in rev-vdW-DF2, 0.50 (55%) in r²SCAN+rVV10, 0.35 (39%) in optB88-vdW and 0.16 (18%) in RPBE. On average rev-vdW-DF2 put the 7 from the gas 0.56 eV (77%) too low, the 5 splittings on the surface 0.29 eV (31%) too low and the 3 recombinations 0.28 eV (22%) too high. In rev-vdW-DF2, 29 differences between them of over 0.2 eV (0.87 on average) were 58% off, and 86% had the right sign. So rev-vdW-DF2 missed our pass mark (0.2 eV and 25%, with differences under 50% off and 85% right in sign). RPBE met it. Trends between faces are barely tested. No measured case had a halogen, a precursor or a large ligand, or was on Mo or a silicide.", "That check is of clean faces. Among spectators only two values were checked, water's binding among O on Ru and CO's barrier to burning among O on Rh (with 0.44 of a layer, against the measured 0.5), and the mean absolute error was 0.18 eV (20% of the mean size) in rev-vdW-DF2, 0.33 (37%) in r²SCAN+rVV10, 0.18 (21%) in optB88-vdW and 0.27 (30%) in RPBE. These are too few for a pass.", "A lower arrangement may exist. A fragment that is no step's reactant has seldom had such a start.", "Of 161 random states and tops on covered faces, a search twice as long from another seed found one lower by over 0.1 eV for 29 (18%), by 1.12 eV at most, and only a higher one for 25. It found one for 1 of the 2 that had none.", "In 14 random cases with no spin in the narrower cells, VASP's r²SCAN+rVV10 gave the saddles' heights over their two ends within 0.008 eV of this program's on average (1.0% of their mean size), and 0.04 eV at worst."], "outcome": "The top is a saddle that was converged on DFT's forces, with a negative curvature along its mode. DFT relaxations from its two sides gave the structures before and after it. Those could stop at 0.05 eV/Å, so either may be a shelf and no true minimum.", "top_above_the_reactants_eV": {"covered": {"rev-vdW-DF2": 0.14, "r²SCAN+rVV10": 0.15, "optB88-vdW": 0.12, "RPBE": 0.11, "range": "0.04 eV, 31% of their mean size (0.03 eV without RPBE)"}, "clean": {"rev-vdW-DF2": 0.1, "r²SCAN+rVV10": 0.12, "optB88-vdW": 0.07, "RPBE": 0.03}}, "top_above_the_free_molecule_eV": {"covered": {"rev-vdW-DF2": -2.25, "r²SCAN+rVV10": -2.54, "optB88-vdW": -2.04, "RPBE": -1.55, "range": "0.99 eV, 47% of their mean size (0.50 eV without RPBE)", "signs": "agree"}, "clean": {"rev-vdW-DF2": -2.59, "r²SCAN+rVV10": -2.93, "optB88-vdW": -2.37, "RPBE": -2.0}}, "top_above_the_products_eV": {"covered": {"rev-vdW-DF2": 0.15, "r²SCAN+rVV10": 0.18, "optB88-vdW": 0.11, "RPBE": 0.12, "range": "0.07 eV, 50% of their mean size (0.07 eV without RPBE)"}, "clean": {"rev-vdW-DF2": 0.22, "r²SCAN+rVV10": 0.23, "optB88-vdW": 0.2, "RPBE": 0.2}}, "reaction_energy_eV": {"covered": {"rev-vdW-DF2": -0.02, "r²SCAN+rVV10": -0.04, "optB88-vdW": 0.01, "RPBE": -0.02, "range": "0.05 eV, of values near zero (0.05 eV without RPBE)", "signs": "too near zero to tell"}, "clean": {"rev-vdW-DF2": -0.12, "r²SCAN+rVV10": -0.12, "optB88-vdW": -0.13, "RPBE": -0.17}}, "rise_of_the_top_from_the_clean_face_eV": {"rev-vdW-DF2": 0.34, "r²SCAN+rVV10": 0.39, "optB88-vdW": 0.33, "RPBE": 0.45, "range": "0.12 eV, 32% of their mean size (0.06 eV without RPBE)", "signs": "agree"}, "rates": {"about": "By transition-state theory, at kT/h over the highest in free energy of the top and the two sides, with no tunnelling, diffusion or count of equivalent paths. Where two fragments meet, a constant is per site, and is to be multiplied by both coverages. The adsorbate's atoms vibrate harmonically on a rigid slab, with imaginary modes and those under 50 cm⁻¹ raised to that, which understates the entropy of what is loosely bound. They leave out the layer's own vibrations and the entropy of its arrangements.", "°C": [200, 300, 400], "forward": {"rev-vdW-DF2_zero_point_change_to_the_top_eV": -0.05, "rev-vdW-DF2_prefactor_over_the_top_at_300_°C_per_s": "2.2e+13", "log10_rate_constant_per_s": {"rev-vdW-DF2": [12.4, 12.6, 12.8], "r²SCAN+rVV10": [12.2, 12.5, 12.7], "optB88-vdW": [12.5, 12.7, 12.9], "RPBE": [12.7, 12.9, 13.0], "range": [0.5, 0.4, 0.3], "range_without_RPBE": [0.3, 0.2, 0.2]}}, "backward": {"rev-vdW-DF2_zero_point_change_to_the_top_eV": -0.02, "rev-vdW-DF2_prefactor_over_the_top_at_300_°C_per_s": "1.5e+13", "log10_rate_constant_per_s": {"rev-vdW-DF2": [11.6, 11.9, 12.2], "r²SCAN+rVV10": [11.3, 11.7, 12.0], "optB88-vdW": [12.1, 12.3, 12.5], "RPBE": [12.0, 12.2, 12.4], "range": [0.8, 0.6, 0.5], "range_without_RPBE": [0.8, 0.6, 0.5]}}, "from_the_gas": {"about": "Of an ideal gas that is trapped at every collision, and then either leaves or takes this step, on 15 sites a nm². It assumes a free way to where the path begins, which may be a ready hole in the layer, so the real chance may be orders of magnitude lower.", "collisions_per_site_and_s_at_10_Pa": [22000.0, 20000.0, 18000.0], "log10_chance_per_collision_if_the_way_in_is_free": {"rev-vdW-DF2": [0.0, 0.0, 0.0], "r²SCAN+rVV10": [0.0, 0.0, 0.0], "optB88-vdW": [0.0, 0.0, 0.0], "RPBE": [0.0, 0.0, 0.0], "range": [0.0, 0.0, 0.0], "range_without_RPBE": [0.0, 0.0, 0.0]}}}, "in_rev-vdW-DF2": {"apart": {"BH3*": "B to 3 Rh; H to 1 Rh (×3)", "BH2*": "B to 3 Rh; H to 1 Rh", "H*": "H to 3 Rh"}, "along_the_path": {"before": {"eV_against_the_top_on_the_structures_mesh": -0.06, "parting_B1–H2_Å": 1.43, "bonded": "B to 3 Rh; H to 1 Rh (×2)"}, "top": {"eV_against_the_top_on_the_structures_mesh": 0.0, "parting_B1–H2_Å": 1.97, "bonded": "B to 3 Rh; H to 1 Rh (×2)"}, "after": {"eV_against_the_top_on_the_structures_mesh": -0.17, "parting_B1–H2_Å": 3.11, "bonded": "B to 3 Rh; H to 3 Rh; H to 1 Rh"}}, "at_the_top": {"bonds_to_the_slab_Å": {"B1–Rh(s)": [2.11, 2.11, 2.14], "H2–Rh(s)": [1.58], "H4–Rh(s)": [1.65]}, "own_bonds_Å": {"B1–H3": 1.21, "B1–H4": 1.45}, "bader_charge_e": 0.13, "bader_charges_e": {"B1": 0.9, "H2": -0.04, "H3": -0.53, "H4": -0.2}, "work_function_eV": {"the_layer_alone": 5.21, "with_it": 5.31}, "wavenumbers_cm-1": "219i 258 310 347 491 511 593 739 1044 1800 1989 2515", "to_the_nearest_spectators_Å": ["H4–Cl(l) 3.06", "H4–Cl(l) 3.28", "B1–Cl(l) 3.42"], "structure_Å": "B1 0.00 0.00 1.47; H2 0.08 1.96 1.63; H3 -0.38 -0.10 2.60; H4 1.29 -0.63 1.66; Rh(s) -1.38 -0.76 0.03; Rh(s) -0.03 1.61 0.10; Rh(s) 1.32 -0.76 0.01; Cl(l) 3.97 0.84 1.85; Cl(l) 1.32 -3.90 1.85; Cl(l) -3.36 0.37 1.99"}}, "doubts": ["The barrier to getting through the layer from the gas has no estimate here, and may be what limits this step."], "run_times": ["a search for a fragment's layers with the learned potential PET-MAD (80 atoms): 1,320 s on 16 vCPUs (AMD EPYC).", "anneals by molecular dynamics, and relaxations with a learned potential, and not DFT (68 atoms): 90 s on one shared H100.", "relaxations with a learned potential, and not DFT (68 atoms): 1 s on one shared H100.", "rev-vdW-DF2 relaxation of a slab in our DFT code, 4 runs (68 atoms): 31 to 46 s each on 16 vCPUs (AMD EPYC).", "rev-vdW-DF2 single point on a slab in our DFT code, with a search for lower electronic states, 3 runs (68 to 72 atoms): 21 to 329 s each on 16 vCPUs (AMD EPYC).", "a search for a fragment's poses with the learned potential PET-MAD (68 atoms): 117 s on 16 vCPUs (AMD EPYC).", "a search for a step's saddles with the learned potential PET-MAD, 2 runs (68 to 72 atoms): 536 to 686 s each on 16 vCPUs (AMD EPYC).", "a search for a fragment's poses among spectators with the learned potential PET-MAD (72 atoms): 154 s on 16 vCPUs (AMD EPYC).", "rev-vdW-DF2 search for a saddle and its ends in our DFT code, with the learned potential PET-MAD choosing the steps (72 atoms): 877 s on 16 vCPUs (AMD EPYC).", "r²SCAN+rVV10 single point on a slab in our DFT code, with a search for lower electronic states, 2 runs (68 to 72 atoms): 103 to 166 s each on 16 vCPUs (AMD EPYC).", "optB88-vdW single point on a slab in our DFT code, with a search for lower electronic states, 2 runs (68 to 72 atoms): 36 to 273 s each on 16 vCPUs (AMD EPYC, Intel Xeon).", "RPBE single point on a slab in our DFT code, with a search for lower electronic states, 2 runs (68 to 72 atoms): 30 to 143 s each on 16 vCPUs (AMD EPYC, Intel Xeon).", "rev-vdW-DF2 force constants of an adsorbate by finite differences in our DFT code (72 atoms): 1,946 s on 16 vCPUs (Intel Xeon)."]}